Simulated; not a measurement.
{"formula": "Sr2AuP2", "space_group": "C2/m", "property": "orbital make-up of the electronic states", "method": {"name": "r²SCAN+rVV10, with Löwdin's projections of the states", "program": "our DFT code", "known_error": "In our tests on 61 crystals, our DFT code and VASP agreed within 0.05 eV on a centre and 1 point on a share nine times in ten, but another choice of orbitals often changes a share by 10 to 60% of itself, and typically moves a centre by 0.1 eV, or by 0.3 for an early metal's d and 0.7 for a metal's p."}, "notes": ["Our DFT code projects the states on free atoms' orbitals, made orthogonal by Löwdin's method, and our own script averages over energy, so counts and shares are approximate.", "A shell's centre is the mean energy of the middle 80% of its filled states, over all its element's atoms, and its marks are the means around their 10% and 90% points. Its count includes its share of the bonds, so a formally empty shell has one too.", "Energies are from the Fermi level, and states are counted down to −12 eV, or −17 for P 3p. A shell may have gaps between its marks, so its centre is a mean and needn't be a level. Weight in a distant band can pull a mark far out, and the centre too.", "Densities of states are of both spins, and are converged to about 5%, except beside narrow peaks and in dips. Those at the Fermi level are averaged over about 0.1 eV, so beside a steep edge they take in its tail.", "The rest of the states lies in shells that aren't named, such as most elements' outer s, or in no orbital, as between the atoms. Most metals' empty p shells aren't projected on, so their neighbours' counts and shares take in part of that weight.", "The empty d shell of Sr is projected on for the shares, and not for the counts.", "The d shell of Sr is wide enough to take in part of the neighbours' states, so its weight at the Fermi level can be too high.", "These states are calculated without spin–orbit coupling, which would split Au 5d."], "structure": {"cell": {"a": 11.299, "b": 4.291, "c": 10.704, "beta": 110.65}, "sites": [["Sr", "4i", 0.0881, 0, 0.4065], ["Sr", "4i", 0.2977, 0, 0.8504], ["Au", "4i", 0.4297, 0, 0.1787], ["P", "4i", 0.0467, 0, 0.923], ["P", "4i", 0.3387, 0, 0.3596]], "relaxed_in": "r²SCAN+rVV10", "starting_structure": "a calculated one from the Alexandria database"}, "values": {"filled_shells": {"Au 5d": {"electrons_per_atom": 9.6, "centre_eV": -5.85, "lower_mark_eV": -6.9, "upper_mark_eV": -4.2}, "P 3p": {"electrons_per_atom": 4.4, "centre_eV": -3.21, "lower_mark_eV": -6.8, "upper_mark_eV": -1.3}}, "states_at_the_fermi_level_per_eV_per_atom": 0.044, "mean_states_per_eV_per_atom_in_ranges_from_the_fermi_level": {"−1.5 to 0 eV": 0.23, "−0.3 to 0 eV": 0.023, "0 to 0.3 eV": 0.27, "0 to 1.5 eV": 0.42}, "shares_at_the_fermi_level_percent": {"Sr 4d": 49, "P 3p": 19, "Au 5d": 4, "the rest": 28}, "states_at_the_fermi_level_per_eV_per_atom_of_its_element": {"Sr 4d": 0.054, "Au 5d": 0.008, "P 3p": 0.021}}, "ground_state": {"method": "r²SCAN+rVV10", "program": "our DFT code", "energy_above_hull_meV_per_atom": 71, "magnetic_order": "none"}, "notes_on_the_results": {"notes": ["Within 1.5 eV of the Fermi level the density of states, per eV and atom and averaged over about 0.1 eV, is highest (0.70) at the lower end of that range. Within 1.5 eV of the Fermi level it is lowest (0.022) at −0.15 eV."]}, "run_times": {"this_property": ["Our DFT code, r²SCAN+rVV10 single point with density of states, 2 runs (10 atoms, 9×9×9 k-mesh, 17×17×17 k-mesh for the density of states): 1.9 min each on 16 vCPUs (AMD EPYC).", "Of these, the runs added for the analysis of the shells (methods run: r²SCAN+rVV10) used 31 vCPU-minutes.", "Of these, the runs added for the analysis of the Fermi level (methods run: r²SCAN+rVV10) used 30 vCPU-minutes.", "A calculation may also rest on runs that weren't added for it."]}}